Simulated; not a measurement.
{"formula": "Gd2NiRu3", "space_group": "R-3m", "property": "magnetic ground state among collinear orders", "method": {"name": "r²SCAN", "program": "dft", "known_error": "On compounds whose moments are Gd's in our tests, it told rightly whether a magnet has a net moment or is an antiferromagnet in 74 of 88, and gave a net moment to 14 of the 68 antiferromagnets. Its competing phases and elements may have used any of our builds. Put on one zero, their energies agreed within 0.13 meV per atom in nine of ten, but about one magnetic run in fifty ended in another state."}, "notes": ["The moments are spins alone, and a site's is that within a sphere whose radius is about 0.4 of its atom's shortest bond.", "r²SCAN can give a metal moments that are too large, or that the real one lacks, and can choose the wrong order."], "caution": "Some of these results are doubtful; see the notes after them.", "structure": {"cell": {"a": 5.229, "c": 13.07}, "sites": [["Gd", "6c", 0, 0, 0.377], ["Ni", "3a", 0, 0, 0], ["Ru", "9d", 0.5, 0, 0.5]], "relaxed_in": "r²SCAN", "starting_structure": "a calculated one, made by putting other elements into a structure from the Materials Project or the Crystallography Open Database and relaxing it with the learned potential PET-OMat"}, "values": {"magnetic_order": "ferromagnetic", "kind_of_order_is_decided_in_this_method": true, "net_moment_μB_per_formula_unit": 13.56, "magnetisation_T": 1.53, "site_moments_μB": {"Gd": 7.16, "Ni": -0.03, "Ru": -0.4}, "spin_polarisation_at_fermi_level_percent": -17, "list_of_orders": [{"order": "parallel spins", "energy_meV_per_magnetic_atom": 0}, {"order": "spins opposed in all of the Ru–Ru pairs at 4.61 Å, 3/4 of the Gd–Gd pairs at 3.22 Å and all of the Gd–Ru pairs at 3.07 Å", "energy_meV_per_magnetic_atom": 24}, {"order": "spins opposed in 1/4 of the Gd–Gd pairs at 3.22 Å (no moment on Ru)", "energy_meV_per_magnetic_atom": 34}]}, "ground_state": {"method": "r²SCAN", "program": "dft", "energy_above_hull_meV_per_atom": 0}, "notes_on_the_results": {"notes": ["By their coarse meshes of k-points, the list's energies can be several meV off.", "The polarisation is averaged over about 0.1 eV, and is negative since it favours the minority spin.", "The opposed moments on Ru are too small to count in the order's name, and over 0.5 μB they would make it ferrimagnetic.", "This is the lowest state found from ten collinear starts. The list's distances and energies, per Gd, are from rougher runs with fewer k-points, on the structure relaxed from parallel spins. With the full k-points, and relaxed only where that promised a gain, the best other state lies 22 meV per Gd higher. The list leaves out further states, from +36 up."]}}